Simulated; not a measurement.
{"formula": "ZnNiFeF6", "space_group": "P4_2nm", "property": "dielectric response", "method": {"name": "r²SCAN+U (U = 2.4 eV on Ni and 2.5 eV on Fe) finite displacements for the vibrations and the Born charges, by forces and Berry phases, and HSE06 perturbation theory for the electronic permittivity, at 0 K, in its magnetic order", "program": "dft", "known_error": "In our tests of this method on magnetic insulators in which HSE06 gave a value, most of them with a U, the electronic permittivity was typically 5% from the measured one (12 crystals, whose mean errors reached 10%), and the static one typically 7% (15, many measured at room temperature, whose mean errors reached 21%)."}, "notes": ["Perturbation theory here doesn't take r²SCAN with spin, so the electronic permittivity is HSE06's, on the same structure.", "The indices and the reflectance, at normal incidence, hold well below the gap and above the vibrations, and the polarisability is by Clausius and Mossotti's relation. A single permittivity is a mean over directions, and the single index and the reflectance follow from the mean electronic permittivity. The principal indices are listed lowest first, and the birefringence is their spread.", "Tensors have x along a and y in the plane of a and b, and a Born tensor is that of the atom at its site's listed position, with a row for each direction of the field. An element's sites are numbered in the structure's order.", "The listed frequencies are harmonic, at Γ and transverse, with each degenerate set given once. Stability away from Γ wasn't calculated.", "The static permittivity is for a cell that keeps its shape, so it leaves out any part from a piezoelectric strain.", "The remaining notes are on the crystal's structure and ground state.", "In our tests on five chlorides and bromides, the gap in r²SCAN with a U was up to 1.5 eV too narrow. We have tested no fluoride, whose gap may be several eV too narrow.", "r²SCAN+U can choose the wrong magnetic order, or give one to a crystal that really has none."], "caution": "The crystal's structure or ground state is in some doubt; see the notes after the results.", "structure": {"cell": {"a": 4.691, "c": 9.511}, "sites": [["Zn", "2a", 0, 0, 0], ["Ni", "2a", 0, 0, 0.3345], ["Fe", "2a", 0, 0, 0.6676], ["F", "4c", 0.1947, 0.1947, 0.1688], ["F", "4c", 0.1981, 0.1981, 0.4953], ["F", "4c", 0.2002, 0.2002, 0.8382]], "relaxed_in": "r²SCAN+U (U = 2.4 eV on Ni and 2.5 eV on Fe)", "starting_structure": "a calculated one from the Alexandria database"}, "values": {"static_permittivity": 6.19, "electronic_permittivity": 2.38, "ionic_permittivity": 3.81, "refractive_index": 1.54, "principal_refractive_indices": [1.534, 1.534, 1.56], "birefringence": 0.027, "reflectance_below_the_gap": 0.046, "electronic_polarisability_Å3_per_formula_unit": 7.87, "static_permittivity_tensor": [[6.45, 0, 0], [0, 6.45, 0], [0, 0, 5.67]], "electronic_permittivity_tensor": [[2.35, 0, 0], [0, 2.35, 0], [0, 0, 2.43]], "born_charges_e": [{"site": "Zn", "mean": 2.32, "tensor": [[2.26, -0.15, 0], [-0.15, 2.26, 0], [0, 0, 2.43]]}, {"site": "Ni", "mean": 2.14, "tensor": [[2.08, -0.18, 0], [-0.18, 2.08, 0], [0, 0, 2.27]]}, {"site": "Fe", "mean": 2.28, "tensor": [[2.24, -0.3, 0], [-0.3, 2.24, 0], [0, 0, 2.37]]}, {"site": "F1", "mean": -1.14, "tensor": [[-1.11, -0.45, 0.02], [-0.45, -1.11, 0.02], [0.02, 0.02, -1.21]]}, {"site": "F2", "mean": -1.11, "tensor": [[-1.07, -0.4, -0.01], [-0.4, -1.07, -0.01], [-0.01, -0.01, -1.2]]}, {"site": "F3", "mean": -1.11, "tensor": [[-1.11, -0.43, -0.01], [-0.43, -1.11, -0.01], [-0.01, -0.01, -1.13]]}], "infrared_active_frequencies_cm-1": [94, 106, 158, 174, 188, 205, 231, 234, 258, 267, 271, 320, 327, 328, 352, 368, 377, 386, 405, 417, 486, 499], "permittivity_that_each_adds": [0.05, 0.03, 0.16, 0.44, 1.06, 0.02, 0.04, 0.08, 0.02, 0.0, 0.05, 0.0, 0.91, 0.0, 0.02, 0.01, 0.03, 0.09, 0.03, 0.77, 0.0, 0.0], "other_optical_frequencies_cm-1": [60, 121, 138, 150, 203, 203, 216, 227, 243, 362, 370, 399, 464, 474, 520], "highest_polar_longitudinal_frequency_cm-1": 535}, "ground_state": {"method": "r²SCAN+U", "program": "dft", "energy_above_hull_meV_per_atom": 4, "magnetic_order": "ferrimagnetic", "kind_of_order_is_decided_in_this_method": false}, "notes_on_the_results": {"notes": ["Of the 3.81 that the ions add to the mean permittivity, 1.06 comes from the vibration at 188 cm⁻¹ (kinetic energy 79% F and 12% Zn), 0.91 from that at 327 cm⁻¹ (62% F and 23% Ni) and 0.77 from that at 417 cm⁻¹ (82% F and 11% Ni). The lowest vibration that adds 0.1 or more is at 158 cm⁻¹ (81% F and 16% Zn), and adds 0.16. The polar vibrations' mean frequency, weighted by what each adds and taken over inverse squares, is 233 cm⁻¹. That leaves out those under 158 cm⁻¹, which together add only 0.08.", "The lowest optical vibration's kinetic energy is 100% F, and the highest one's 99% F.", "For comparison, the crystal was relaxed again and calculated wholly in PBEsol, with a U of 3.5 eV on Fe and 6.2 eV on Ni. Its volume there is 0.3% larger. Its gap on the k-mesh is then 2.17 eV. That gives a mean electronic permittivity of 2.65 and a static one of 6.74, with the lowest vibration at 64 cm⁻¹. That relaxation, and any run in PBEsol with phonons or Berry phases, count in this record's times, but not in its values.", "The remaining notes are on the crystal's structure and ground state.", "The magnetic order is undecided, since the lowest states are too close to rank with confidence.", "The gap depends on the order: in r²SCAN+U and on the same k-points, another state, with opposed spins and no net moment, has a gap that is 0.14 eV wider."]}, "run_times": {"this_property": ["r²SCAN+U finite-difference Γ-point phonons with their ground state (18 atoms, 64 k-points, spin-polarised): 7.0 min on 16 vCPUs (Intel Xeon).", "r²SCAN+U single point with Berry-phase polarisation, 7 runs (18 atoms, 108 k-points, spin-polarised): 54 to 70 s each on 4 vCPUs (Intel Xeon), summing to 7.7 min.", "r²SCAN+U single point with Berry-phase polarisation, 15 runs (18 atoms, 108 k-points, spin-polarised): 20 to 67 s each on 16 vCPUs (Intel Xeon), summing to 10 min.", "HSE06 single point (18 atoms, 32 k-points, spin-polarised): 94 s on 16 vCPUs (Intel Xeon).", "HSE06 DFPT permittivity and Born charges with their ground state (18 atoms, 32 k-points, further k-points of its own for the field's response, spin-polarised): 6.9 min on 32 vCPUs (Intel Xeon).", "PBEsol+U single point, 5 runs (18 atoms, spin-polarised): from 7 s (32 k-points, light settings) to 19 s (75 k-points) on 4 vCPUs (AMD EPYC), summing to 60 s.", "PBEsol+U search for the lowest filling of the orbitals, 2 runs (18 atoms, 18 k-points, spin-polarised, light settings): 6 to 21 s each on 4 vCPUs (AMD EPYC).", "PBEsol+U relaxation (18 atoms, 75 k-points, spin-polarised, 5 steps): 12 s on 16 vCPUs (AMD EPYC).", "PBEsol+U single point with band energies (18 atoms, 192 k-points, bands at 59 k-points, spin-polarised): 33 s on 16 vCPUs (AMD EPYC).", "PBEsol+U single point with band energies (18 atoms, 192 k-points, bands at 3 k-points, spin-polarised): 17 s on 4 vCPUs (AMD EPYC).", "PBEsol+U DFPT Γ-point phonons, permittivity and Born charges with their ground state (18 atoms, 64 k-points, spin-polarised): 18 min on 16 vCPUs (Intel Xeon).", "Together these used 14 vCPU-hours."]}}